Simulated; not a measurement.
{"material": "amorphous Ti₄₅B₃₂Ta₂₃", "nominal_atomic_percent": {"B": 32.0, "Ta": 23.0, "Ti": 45.0}, "how_its_cells_were_made": "The learned potential PET-MAD-S 1.6 cooled 6 melts of about 100 atoms (starting temperature 4100 to 4500 K) at 110 to 120 K/ps, with its pressure corrected to DFT's, to 45% of their starting temperature, and then to 300 K in a few ps. VASP, in r²SCAN at one k-point, without spin, then relaxed each glass's atoms and volume at 0 K. So fast a quench leaves more disorder than a real glass has, and the composition may really crystallise or unmix.", "cell": "Number 3 of 5. One cell's values scatter about the glass's.", "atoms_in_the_cell": {"B": 31, "Ta": 23, "Ti": 44}, "structure": {"method": "A learned potential's quench, relaxed in r²SCAN by VASP.", "cubic_cell_side_angstrom": 11.061, "positions_angstrom": {"B": [[2.57, 2.38, 6.3], [4.19, 3.18, 0.77], [5.5, 10.36, 2.05], [8.63, 0.99, 0.84], [5.42, 0.04, 8.91], [0.62, 5.48, 6.23], [2.33, 9.1, 9.97], [10.05, 10.34, 3.43], [10.05, 7.97, 8.94], [9.86, 2.33, 3.83], [6.15, 6.86, 7.18], [6.53, 2.49, 3.32], [9.83, 4.69, 0.9], [3.53, 0.88, 5.94], [4.16, 7.63, 4.44], [7.47, 0.07, 5.27], [3.39, 6.41, 3.53], [2.91, 3.66, 10.73], [10.42, 9.95, 6.57], [2.58, 4.93, 9.44], [0.2, 0.96, 8.78], [4.82, 4.25, 7.34], [3.72, 8.31, 9.12], [8.94, 10.26, 0.99], [1.75, 8.94, 6.7], [9.45, 3.94, 4.29], [7.92, 7.29, 3.47], [2.41, 9.24, 0.74], [6.64, 8.45, 6.65], [10.5, 6.06, 1.75], [10.05, 0.21, 7.7]], "Ta": [[4.82, 2.94, 5.48], [7.88, 2.42, 5.2], [8.44, 4.52, 10.06], [5.6, 10.61, 6.56], [9.77, 8.42, 2.27], [4.44, 9.81, 10.91], [2.66, 4.59, 7.09], [4.62, 6.21, 8.63], [4.15, 1.43, 10.35], [10.24, 6.26, 4.22], [7.58, 1.01, 7.68], [3.27, 10.35, 8.17], [0.05, 3.92, 2.67], [8.51, 8.49, 10.53], [3.44, 5.16, 1.58], [5.7, 6.44, 2.86], [2.0, 7.09, 5.24], [1.96, 2.39, 1.31], [7.03, 10.72, 10.7], [4.16, 8.05, 6.76], [2.94, 7.09, 10.92], [7.4, 2.22, 10.15], [8.55, 9.41, 7.72]], "Ti": [[5.88, 1.49, 1.39], [7.8, 6.71, 5.69], [9.34, 4.82, 6.54], [7.01, 8.74, 1.8], [9.81, 0.55, 5.28], [2.04, 1.47, 4.16], [10.54, 2.67, 10.86], [4.53, 1.98, 7.78], [9.61, 0.12, 9.99], [4.8, 5.69, 5.47], [1.75, 7.19, 8.45], [6.02, 8.9, 4.38], [5.88, 6.86, 0.03], [10.54, 7.5, 6.75], [3.97, 8.46, 2.34], [10.58, 0.94, 2.05], [1.38, 7.04, 2.32], [10.27, 6.44, 10.47], [0.34, 9.21, 4.75], [3.15, 9.88, 4.93], [8.49, 3.01, 2.04], [1.22, 0.5, 6.72], [1.22, 9.95, 2.53], [1.84, 2.58, 8.96], [9.7, 2.51, 8.08], [5.98, 8.8, 8.77], [1.58, 0.14, 10.58], [4.84, 3.93, 9.65], [0.3, 8.76, 0.06], [8.06, 6.67, 8.45], [8.71, 9.08, 4.87], [0.2, 3.14, 5.68], [1.07, 4.93, 0.16], [7.97, 0.23, 3.0], [6.91, 4.18, 7.43], [0.39, 9.63, 8.58], [0.2, 4.77, 8.47], [6.22, 4.17, 1.14], [5.26, 0.57, 3.98], [2.32, 4.45, 4.26], [8.19, 6.18, 1.44], [3.37, 0.21, 1.87], [4.33, 3.15, 2.99], [7.28, 4.69, 3.98]]}}, "density": {"method": "The volume that VASP's r²SCAN gave after the learned potential's quench.", "known_error": "Against 31 measured amorphous metals it was 3% high on average, and its root-mean-square error in a change was 9%.", "g_per_cm3": 8.1}, "resistivity": {"method": "Calculated by the Kubo–Greenwood formula, in r²SCAN without spin, by our plane-wave PAW DFT code, at 500 eV on a shifted 3×3×3 mesh. The formula's delta function is broadened to a half-width of 0.1 eV at 1/e of its height. The conductivity is averaged over the axes. The structure is VASP's relaxed one, with no thermal motion, so the temperature enters only by the Fermi function. Spin–orbit coupling, localisation beyond the cell, and a real sample's impurities, voids and surfaces are left out.", "known_error": "It narrowly missed our bar on 93 measured amorphous metals with under 40% of Mn, Fe and Co. It was about 10% low on average, and the root-mean-square error of the logarithm was 26% (32% among films), against 53% for one constant. By a split made afterwards, the 71 that are based on transition metals give 21% against 28%, with 83% of clearly different pairs in the right order, where our bar is 85%. All ten that measure over 300 µΩ cm came out at 0.4 to 0.7 of that. Only one of the 93 held nitrogen, and none was a boride or phosphide of an early transition metal.", "at_300_k_microohm_cm": 200.0, "at_other_broadenings_microohm_cm": {"0.05 eV": 196.0, "0.2 eV": 195.0, "0.4 eV": 185.0}, "notes_on_the_results": {"cautions": ["Among the checked alloys that were calculated at 100 to 200 µΩ cm, one constant did as well as this method (22%), so a small difference from another such alloy may not be real."]}}, "density_of_states": {"method": "Our sums over the same levels, in r²SCAN without spin, by our plane-wave PAW DFT code, each broadened by exp(−x²/s²) with s = 0.15 eV, and counting both spins.", "known_error": "It wasn't checked against measurements. A measured Sommerfeld coefficient is larger than the bare one, by the electrons' coupling to vibrations and spins.", "at_the_fermi_level_per_ev_and_atom": 0.7}, "run_times": ["r²SCAN ground state and Kubo–Greenwood sums in our DFT code (98 atoms): 173 s on 16 vCPUs (AMD EPYC)."]}